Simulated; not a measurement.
{"formula": "CdBr2", "space_group": "P6_3mc", "property": "electric field gradients and quadrupole couplings", "method": {"name": "r²SCAN+rVV10", "program": "dft", "known_error": "In our tests on 74 crystals, 83 quadrupole couplings of various elements lay typically 10% from the measured ones, and within 25% four times in five, though small ones can be far off."}, "notes": ["The gradients are for atoms at rest. Vzz is the tensor's principal value of largest size. A coupling is the size of eQVzz/h, for the isotope's tabulated quadrupole moment Q (Stone, IAEA, INDC(NDS)-0833, 2021). A site's number counts its element's sites in the structure's order.", "The remaining notes are on the crystal's structure and ground state.", "The gap of a halide in r²SCAN+rVV10 is typically 25 to 35% too narrow, by our tests."], "structure": {"cell": {"a": 3.98, "c": 12.567}, "sites": [["Cd", "2b", "1/3", "2/3", 0], ["Br", "2a", 0, 0, 0.1246], ["Br", "2b", "1/3", "2/3", 0.3753]], "relaxed_in": "r²SCAN+rVV10", "starting_structure": "a calculated one from the Materials Project"}, "values": {"sites": {"Cd": {"Vzz_1e21_V_per_m2": 0.75, "asymmetry": 0.0}, "Br1": {"Vzz_1e21_V_per_m2": -4.15, "asymmetry": 0.0, "Vzz_axis": "along c", "isotope": "79Br", "quadrupole_coupling_size_MHz": 31.0, "highest_NQR_line_MHz": 15.5}, "Br2": {"Vzz_1e21_V_per_m2": -4.11, "asymmetry": 0.0, "Vzz_axis": "along c", "isotope": "79Br", "quadrupole_coupling_size_MHz": 30.7, "highest_NQR_line_MHz": 15.3}}}, "ground_state": {"method": "r²SCAN+rVV10", "program": "dft", "energy_above_hull_meV_per_atom": 0, "magnetic_order": "none"}, "notes_on_the_results": {"notes": ["By Löwdin's projections, Br1's p orbital along the axis of Vzz holds 1.88 electrons, and the two across it 1.86 each on average; Br2's p orbital along the axis of Vzz holds 1.89 electrons, and the two across it 1.86 each on average. These counts move charge from anions to cations, so they compare only between sites with like neighbours, and to about 0.03 electron. In our tests an imbalance of under 0.2 electron followed the gradient poorly."]}, "run_times": {"this_property": ["r²SCAN+rVV10 single point with electric field gradients (6 atoms, 300 k-points): 9 s on 4 vCPUs (AMD EPYC).", "r²SCAN+rVV10 single point (6 atoms, 300 k-points): 13 s on 4 vCPUs (AMD EPYC).", "Together these used 88 vCPU-seconds."]}}